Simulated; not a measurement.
{"material": "amorphous Hf₀.₈Zr₀.₂O₂ on GaN", "family": "amorphous insulators on GaN and silicon carbide", "design": {"channel": "GaN", "host": "Hf", "guest": "Zr", "share": 0.2, "nitrogen": 0}, "what": "one cell of amorphous Hf₀.₈Zr₀.₂O₂", "formula": "Hf28Zr7O70", "method": "Quenched from the melt with the learned potential PET-MAD, which also gave the vibrations, and relaxed with its cell in r²SCAN (our DFT code). The gap with vibrations is from one snapshot, so its difference from the gap at rest is noisy. A gap is at Γ. It passes over one filled level for every 20 anions, and up to as many empty ones that are spread over fewer than ten atoms. The optical permittivity is from r²SCAN in VASP.", "check_against_measurements": {"summary": "Barriers for holes were compared with 18 photoemission values from three groups, mostly of simple oxides on GaN. A change of insulator within one group's values was 0.63 eV off, against 1.03 eV for predicting no change, but among the metal oxides alone it was hardly better than predicting no change. Barriers for electrons failed the same check (1.6 eV off, no better than no change), and oxynitrides, the interface's own dipole and the other properties are unchecked.", "properties": {"barrier for holes": {"bar": "missed, with an error in a change of 0.63 eV, where 0.5 was allowed and predicting no change gives 1.03", "least_change_taken_as_resolved": "0.65 eV"}}, "failed": {"barrier for electrons": "an error in a change of 1.63 eV, against a bar of 0.50 and 1.60 for predicting no change"}}, "caveats": ["The hybrid's gaps of these glasses can miss those of real films by about 2 eV either way. Silica's is 9.9 eV against a measured 8.9 (Afanas'ev and Stesmans, 2000), and MgO's barriers on GaN are 2.3 eV for holes and 0.1 for electrons, against a measured 1.2 and 2.8 (Supardan and colleagues, 2019)."], "caution": "Some of these results are doubtful; see the notes after them.", "quench_ps": 14.1, "partly_crystallised": false, "density_g_cm3": 8.168, "optical_permittivity_zz": 4.19, "gap_ev": {"r2scan": 4.535, "hse06": 5.639, "dielectric_dependent_pbe0": 6.297, "dielectric_dependent_pbe0_with_vibrations": 6.12}, "cations": {"Hf": {"anions_around": 6.464, "median_bond_angstrom": 2.096}, "Zr": {"anions_around": 6.429, "median_bond_angstrom": 2.114}}, "largest_force_left_ev_angstrom": 0.03, "structure_from_learned_potential": {"lattice_angstrom": [[11.125, 0.0, 0.0], [0.0, 11.125, 0.0], [0.0, 0.0, 11.125]], "sites_fractional": [["O", 0.6877, 0.0543, 0.133], ["Hf", 0.9671, 0.1446, 0.3927], ["Hf", 0.278, 0.0271, 0.2693], ["O", 0.7913, 0.8086, 0.0784], ["Hf", 0.225, 0.6012, 0.3709], ["O", 0.6431, 0.0215, 0.3647], ["O", 0.3297, 0.0822, 0.9513], ["Hf", 0.571, 0.8286, 0.7562], ["O", 0.4948, 0.2524, 0.8847], ["O", 0.8933, 0.5595, 0.7158], ["Hf", 0.7516, 0.931, 0.2464], ["O", 0.0869, 0.692, 0.2812], ["O", 0.6543, 0.7928, 0.3172], ["Hf", 0.1306, 0.1054, 0.9887], ["O", 0.1998, 0.9811, 0.108], ["O", 0.3053, 0.7072, 0.0026], ["O", 0.6795, 0.6856, 0.85], ["O", 0.3169, 0.5161, 0.511], ["O", 0.9123, 0.7105, 0.5046], ["Hf", 0.3992, 0.2446, 0.0431], ["O", 0.9711, 0.3105, 0.317], ["O", 0.0051, 0.4737, 0.1674], ["Hf", 0.3181, 0.013, 0.7762], ["O", 0.8181, 0.4059, 0.8683], ["O", 0.3948, 0.8856, 0.2014], ["O", 0.0786, 0.4337, 0.664], ["O", 0.1824, 0.9124, 0.3711], ["Zr", 0.5806, 0.1636, 0.2597], ["O", 0.8885, 0.0645, 0.2455], ["O", 0.7215, 0.9199, 0.8529], ["O", 0.6486, 0.956, 0.6397], ["Hf", 0.6949, 0.6559, 0.028], ["Zr", 0.6885, 0.3108, 0.4914], ["Zr", 0.0357, 0.6251, 0.6281], ["O", 0.5327, 0.7047, 0.1017], ["O", 0.0519, 0.3404, 0.8646], ["O", 0.4256, 0.9102, 0.6445], ["O", 0.8235, 0.1916, 0.4812], ["Zr", 0.293, 0.8719, 0.5182], ["O", 0.5942, 0.4285, 0.7999], ["Hf", 0.1264, 0.3192, 0.2113], ["O", 0.7458, 0.1698, 0.9089], ["O", 0.1534, 0.7385, 0.5175], ["O", 0.0882, 0.2134, 0.539], ["O", 0.0844, 0.5241, 0.4737], ["O", 0.0239, 0.7815, 0.0221], ["Hf", 0.0239, 0.8242, 0.4115], ["Hf", 0.4773, 0.3068, 0.7118], ["O", 0.7712, 0.389, 0.6352], ["O", 0.4075, 0.1365, 0.6698], ["Hf", 0.411, 0.5482, 0.0605], ["Hf", 0.1999, 0.4479, 0.8193], ["O", 0.2144, 0.408, 0.338], ["O", 0.7948, 0.5984, 0.2276], ["Hf", 0.8408, 0.1419, 0.0674], ["Zr", 0.7496, 0.6549, 0.4099], ["O", 0.7008, 0.2955, 0.2991], ["Hf", 0.9227, 0.3593, 0.7245], ["O", 0.903, 0.1842, 0.7124], ["O", 0.6302, 0.1908, 0.651], ["Hf", 0.145, 0.7162, 0.8982], ["Zr", 0.8338, 0.4156, 0.2574], ["O", 0.5753, 0.2569, 0.0959], ["O", 0.2177, 0.887, 0.882], ["O", 0.3863, 0.0055, 0.4281], ["Hf", 0.7549, 0.0724, 0.7497], ["Hf", 0.0433, 0.0693, 0.6592], ["O", 0.1045, 0.5427, 0.9552], ["O", 0.299, 0.3552, 0.6837], ["Hf", 0.1863, 0.378, 0.5262], ["O", 0.4589, 0.901, 0.8767], ["O", 0.5324, 0.212, 0.4376], ["Hf", 0.6547, 0.3372, 0.9503], ["Hf", 0.957, 0.4292, 0.9935], ["O", 0.5412, 0.4215, 0.5766], ["Hf", 0.482, 0.7358, 0.2749], ["Hf", 0.7122, 0.5432, 0.7233], ["Hf", 0.9493, 0.6871, 0.1557], ["O", 0.5647, 0.5988, 0.3776], ["O", 0.7798, 0.4731, 0.4216], ["O", 0.5965, 0.4983, 0.0314], ["O", 0.3773, 0.3962, 0.1381], ["Hf", 0.4815, 0.5884, 0.5395], ["O", 0.805, 0.3346, 0.0853], ["O", 0.3467, 0.615, 0.2299], ["Hf", 0.5273, 0.059, 0.5425], ["O", 0.1896, 0.6168, 0.7473], ["O", 0.1468, 0.1568, 0.2928], ["O", 0.8661, 0.5899, 0.0108], ["O", 0.377, 0.7285, 0.4345], ["Hf", 0.3444, 0.8829, 0.0215], ["O", 0.1488, 0.1114, 0.8063], ["O", 0.0033, 0.2303, 0.073], ["O", 0.8928, 0.8143, 0.2867], ["O", 0.9523, 0.0224, 0.9798], ["O", 0.4858, 0.6817, 0.6927], ["O", 0.4049, 0.1415, 0.2005], ["O", 0.2139, 0.253, 0.0603], ["Zr", 0.8944, 0.8636, 0.8962], ["O", 0.3485, 0.4603, 0.9134], ["O", 0.1945, 0.9628, 0.6419], ["O", 0.987, 0.9872, 0.493], ["O", 0.9117, 0.9695, 0.7399], ["O", 0.6772, 0.6437, 0.579], ["O", 0.003, 0.76, 0.7882]]}, "structure_after_r2scan": {"lattice_angstrom": [[10.972, 0.082, 0.044], [0.082, 11.186, -0.172], [0.044, -0.172, 11.195]], "sites_fractional": [["O", 0.6845, 0.0533, 0.1348], ["Hf", 0.9686, 0.1428, 0.3922], ["Hf", 0.28, 0.0241, 0.273], ["O", 0.7816, 0.8056, 0.0817], ["Hf", 0.2221, 0.5976, 0.3691], ["O", 0.6395, 0.0231, 0.3659], ["O", 0.3405, 0.0718, 0.954], ["Hf", 0.5751, 0.8239, 0.7429], ["O", 0.4918, 0.2566, 0.8886], ["O", 0.8845, 0.5602, 0.7113], ["Hf", 0.7481, 0.93, 0.2438], ["O", 0.0857, 0.6897, 0.2809], ["O", 0.6539, 0.7922, 0.3175], ["Hf", 0.1321, 0.092, 0.9889], ["O", 0.2054, 0.9769, 0.1108], ["O", 0.3015, 0.7086, 0.0027], ["O", 0.6758, 0.6816, 0.8439], ["O", 0.3153, 0.5158, 0.5086], ["O", 0.9078, 0.7162, 0.5041], ["Hf", 0.4019, 0.2326, 0.0463], ["O", 0.9721, 0.3082, 0.3192], ["O", 0.0138, 0.4634, 0.1673], ["Hf", 0.324, 0.0071, 0.7771], ["O", 0.8235, 0.3997, 0.8723], ["O", 0.3997, 0.8842, 0.2033], ["O", 0.0787, 0.4397, 0.6607], ["O", 0.1829, 0.9091, 0.3696], ["Zr", 0.5815, 0.1668, 0.2635], ["O", 0.8854, 0.0677, 0.245], ["O", 0.72, 0.917, 0.8458], ["O", 0.6531, 0.9611, 0.6361], ["Hf", 0.6917, 0.6565, 0.0173], ["Zr", 0.6888, 0.3128, 0.4925], ["Zr", 0.0299, 0.628, 0.6278], ["O", 0.5281, 0.7075, 0.096], ["O", 0.0606, 0.3434, 0.8601], ["O", 0.4317, 0.9084, 0.6378], ["O", 0.822, 0.1909, 0.4805], ["Zr", 0.2926, 0.8723, 0.5157], ["O", 0.599, 0.4248, 0.8061], ["Hf", 0.129, 0.3138, 0.2106], ["O", 0.7448, 0.1665, 0.9129], ["O", 0.1516, 0.7385, 0.5164], ["O", 0.0883, 0.2153, 0.5429], ["O", 0.0803, 0.524, 0.4706], ["O", 0.0166, 0.7817, 0.0189], ["Hf", 0.0223, 0.825, 0.4135], ["Hf", 0.4791, 0.309, 0.7178], ["O", 0.7748, 0.3849, 0.6354], ["O", 0.4095, 0.1343, 0.6798], ["Hf", 0.4071, 0.549, 0.0527], ["Hf", 0.2022, 0.4546, 0.8115], ["O", 0.2175, 0.4042, 0.3369], ["O", 0.8102, 0.5999, 0.2425], ["Hf", 0.8396, 0.1432, 0.0723], ["Zr", 0.7456, 0.6564, 0.4138], ["O", 0.7016, 0.2982, 0.3024], ["Hf", 0.926, 0.3609, 0.7253], ["O", 0.9014, 0.1866, 0.7123], ["O", 0.6293, 0.1956, 0.6527], ["Hf", 0.1439, 0.7187, 0.8976], ["Zr", 0.8374, 0.4168, 0.262], ["O", 0.5767, 0.2573, 0.101], ["O", 0.2139, 0.8906, 0.8889], ["O", 0.3829, 0.0093, 0.4328], ["Hf", 0.7554, 0.0745, 0.75], ["Hf", 0.0473, 0.0737, 0.6609], ["O", 0.1037, 0.5471, 0.9526], ["O", 0.3011, 0.3556, 0.6761], ["Hf", 0.1857, 0.3781, 0.522], ["O", 0.4605, 0.8905, 0.8685], ["O", 0.5298, 0.2168, 0.4431], ["Hf", 0.6565, 0.3376, 0.9555], ["Hf", 0.9625, 0.4252, 0.9948], ["O", 0.5503, 0.4351, 0.5891], ["Hf", 0.482, 0.7314, 0.2721], ["Hf", 0.7007, 0.5384, 0.7115], ["Hf", 0.9482, 0.6921, 0.1562], ["O", 0.565, 0.5981, 0.3772], ["O", 0.7772, 0.4753, 0.4275], ["O", 0.5957, 0.4997, 0.0342], ["O", 0.3624, 0.3956, 0.1163], ["Hf", 0.4754, 0.5926, 0.5385], ["O", 0.8053, 0.3367, 0.0895], ["O", 0.3463, 0.6113, 0.2274], ["Hf", 0.5287, 0.0613, 0.5424], ["O", 0.1869, 0.6214, 0.7439], ["O", 0.1466, 0.1539, 0.2964], ["O", 0.8626, 0.5849, 0.0199], ["O", 0.3756, 0.7268, 0.4315], ["Hf", 0.3513, 0.8797, 0.0218], ["O", 0.1537, 0.1106, 0.8098], ["O", 0.004, 0.2274, 0.0673], ["O", 0.8991, 0.8274, 0.2824], ["O", 0.9506, 0.0188, 0.9848], ["O", 0.4727, 0.6809, 0.6937], ["O", 0.4056, 0.1413, 0.2077], ["O", 0.2159, 0.2352, 0.0647], ["Zr", 0.8923, 0.8663, 0.8924], ["O", 0.3559, 0.4787, 0.8941], ["O", 0.1959, 0.9583, 0.6461], ["O", 0.9888, 0.9907, 0.4953], ["O", 0.9171, 0.9751, 0.7444], ["O", 0.6693, 0.6613, 0.5843], ["O", 0.9987, 0.7595, 0.7849]]}, "notes_on_the_results": {"known_limit": "Against 12 measured cases on GaN and SiC, ten of this method's conduction edges were within about 0.8 eV, as often high as low. MgO's was about 3 eV too low, and that of an oxide of Al and Ti 1.5 eV too high. So a change in the barrier for electrons between insulators was no better than predicting none. "}, "run_times": ["r²SCAN and HSE06 on the channel's crystal in our DFT code (4 atoms): 11 s on 16 vCPUs (Intel Xeon).", "melt, quench and vibrations of the glass with PET-MAD, 6 runs (105 atoms): 1,433 to 2,146 s each on 4 vCPUs (AMD EPYC).", "r²SCAN relaxation of the glass in our DFT code, 6 runs (105 atoms): 159 to 619 s each on 16 vCPUs (AMD EPYC, Intel Xeon).", "levels of the glass in our DFT code, once with HSE06 and twice with dielectric-dependent PBE0, 6 runs (105 atoms): 418 to 557 s each on 16 vCPUs (AMD EPYC).", "melt and quench of the insulator on the channel with PET-MAD, 10 runs (282 atoms): 700 to 2,130 s each on 16 vCPUs (AMD EPYC, Intel Xeon).", "r²SCAN relaxation of the stack in our DFT code, 10 runs (372 atoms): 416 to 819 s each on 16 vCPUs (AMD EPYC, Intel Xeon)."]}